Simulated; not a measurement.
{"formula": "LiSnVCl6", "space_group": "P-31c", "property": "relaxed structure and formation energy", "method": {"name": "r²SCAN+U (U = 1 eV on V)", "program": "dft", "known_error": "On oxides and halides with a U in our tests, it missed measured formation enthalpies by 0.03 eV per atom and volumes by 1% on average. Its competing phases and elements may have used any of our builds. Put on one zero, their energies agreed within 0.13 meV per atom in nine of ten, but about one magnetic run in fifty ended in another state."}, "notes": ["A learned potential took the relaxation's first steps, and DFT finished it. No distortion of lower symmetry was looked for, except any that an order of spins or orbitals brings, so the crystal may be unstable against one.", "The values with spin–orbit coupling rest on a further run, with no atom moved and the spins started along c. All the others leave it out.", "The hull is built from a list of measured and predicted phases of these elements, in the same method. Most of those were relaxed by a learned potential and then loosely by DFT, which in a few left the potential's cell as it was.", "The energies of the metals with a U, and of O₂, F₂ and Cl₂, each have a shift that is fitted to measured formation enthalpies.", "The formation energy is relative to bcc Li, grey Sn, V's fitted energy and Cl₂'s fitted energy.", "Our list of phases has no other structure of this formula, so none was compared.", "In our tests on five chlorides and bromides, the gap in r²SCAN with a U was up to 1.5 eV too narrow.", "r²SCAN+U can choose the wrong magnetic order, or give one to a crystal that really has none."], "caution": "Some of these results are doubtful; see the notes after them.", "values": {"formation_energy_eV_per_atom": -1.468, "energy_above_hull_meV_per_atom": 44, "band_gap_eV": 1.12, "gap_is_direct": true, "least_direct_gap_eV": 1.12, "density_g_per_cm3": 3.0, "volume_Å3_per_atom": 23.97, "magnetic_order": "antiferromagnetic", "kind_of_order_is_decided_in_this_method": true, "net_moment_μB_per_formula_unit": 0.0, "formation_energy_with_spin_orbit_eV_per_atom": -1.464, "band_gap_with_spin_orbit_eV": 1.11, "dimensions_of_bonding": 3, "is_polar": false, "nearest_neighbours_Å": {"V–Cl": 2.4, "Li–Cl": 2.54, "Sn–Cl": 2.85}, "neighbours": {"Li": "6 Cl at 2.54 Å [LiCl₆ octahedron, angles 80 to 94°]", "Sn": "6 Cl at 2.85 Å [SnCl₆ octahedron]", "V": "6 Cl at 2.40 Å [VCl₆ octahedron, angles 86 to 93°]", "Cl": "1 V at 2.40 Å, 1 Li at 2.54 Å and 1 Sn at 2.85 Å"}, "shortest_distances_of_other_pairs_Å": {"Li–V": 3.71}, "lowest_mixture_of_other_formulas": [{"formula": "Li2SnCl6", "space_group": "P-31m", "share_of_atoms": 0.5, "formation_energy_eV_per_atom": -1.567, "structure_is_from": "our own calculations"}, {"formula": "VCl2", "space_group": "P-3m1", "share_of_atoms": 0.25, "formation_energy_eV_per_atom": -1.615, "structure_is_from": "the Materials Project"}, {"formula": "Sn2VCl6", "space_group": "P2_1/c", "share_of_atoms": 0.25, "formation_energy_eV_per_atom": -1.299, "structure_is_from": "Alexandria"}], "energy_above_that_mixture_meV_per_atom": 44}, "structure": {"cell": {"a": 6.425, "c": 12.072}, "sites": [["Li", "2c", "1/3", "2/3", 0.25], ["Sn", "2b", 0, 0, 0], ["V", "2d", "2/3", "1/3", 0.25], ["Cl", "12i", 0.0172, 0.3696, 0.6368]], "relaxed_in": "r²SCAN+U (U = 1 eV on V)", "before_relaxation": {"source": "a calculated one from the Alexandria database", "space_group": "P-31c", "cell": {"a": 6.445, "c": 12.111}, "sites": [["Li", "2c", "1/3", "2/3", 0.25], ["Sn", "2b", 0, 0, 0], ["V", "2d", "2/3", "1/3", 0.25], ["Cl", "12i", 0.0192, 0.3727, 0.6364]]}}, "notes_on_the_results": {"notes": ["The lowest orders that were compared lie within 1 meV per magnetic atom of each other, so in this method the crystal would order only below about 10 K, if at all, unless other pairs of spins couple more strongly.", "Through its 6 Cl, Li shares edges with 3 V, and corners with 6 Sn. Through its 6 Cl, Sn shares corners with 6 Li and 6 V. Through its 6 Cl, V shares edges with 3 Li, and corners with 6 Sn.", "Occupations of the d shells' natural orbitals, out of 1 for each spin, with U = 1 eV on V: V, majority 0.99 × 2, 0.29 × 2, 0.13 and minority 0.23 × 2, 0.09, 0.07 × 2.", "The electrons with a U may settle in several states, and this is the lowest that a search found in this cell.", "The band gap is direct, at Γ."]}, "run_times": {"relaxation_and_ground_state": ["The learned potential PET-OMat, first guess at the structure, which DFT may not use (18 atoms): 7 s on 4 vCPUs (AMD EPYC).", "r²SCAN+U single point (18 atoms, 32 k-points, spin-polarised): 61 s on 4 vCPUs (Intel Xeon).", "r²SCAN+U search for the lowest filling of the orbitals, 2 runs (18 atoms, 12 k-points, spin-polarised, light settings): 35 s to 5.2 min each on 4 vCPUs (Intel Xeon).", "r²SCAN+U single point, 8 runs: from 14 s (18 atoms, 18 k-points, light settings) to 44 s (36 atoms, 9 k-points, spin-polarised, light settings) on 4 vCPUs (Intel Xeon), summing to 3.7 min.", "r²SCAN+U single point, 5 runs (spin-polarised): from 13 s (18 atoms, 108 k-points) to 37 s (36 atoms, 16 k-points, light settings) on 16 vCPUs (Intel Xeon), summing to 1.8 min.", "r²SCAN+U relaxation (18 atoms, 32 k-points, spin-polarised, 5 steps): 14 s on 16 vCPUs (Intel Xeon).", "r²SCAN+U single point with band energies, 2 runs (18 atoms, 108 k-points, spin-polarised): 23 s (bands at 9 k-points) and 41 s (bands at 30 k-points) on 16 vCPUs (Intel Xeon).", "r²SCAN+U single point with band energies (18 atoms, 18 k-points, bands at 9 k-points, spin-polarised): 66 s on 4 vCPUs (Intel Xeon).", "r²SCAN+U+SOC single point with band energies (18 atoms, 18 k-points, bands at 9 k-points): 27 s on 16 vCPUs (Intel Xeon).", "Together these used 1.7 vCPU-hours."]}}